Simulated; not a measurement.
{"formula": "Mg2MnSe3", "space_group": "Imm2", "property": "dielectric response", "method": {"name": "r²SCAN+rVV10 finite displacements for the vibrations and the Born charges, by forces and Berry phases, and HSE06 perturbation theory for the electronic permittivity, at 0 K, in its magnetic order and averaged over that order's domains", "program": "dft", "known_error": "In our tests of this method on magnetic insulators in which HSE06 gave a value, most of them with a U, the electronic permittivity was typically 5% from the measured one (12 crystals, whose mean errors reached 10%), and the static one typically 7% (15, many measured at room temperature, whose mean errors reached 21%)."}, "notes": ["The indices and the reflectance, at normal incidence, hold well below the gap and above the vibrations, and the polarisability is by Clausius and Mossotti's relation. A single permittivity is a mean over directions, and the single index and the reflectance follow from the mean electronic permittivity. The principal indices are listed lowest first, and the birefringence is their spread.", "Tensors have x along a and y in the plane of a and b, and a Born tensor is that of the atom at its site's listed position, with a row for each direction of the field. An element's sites are numbered in the structure's order.", "The listed frequencies are harmonic, at Γ and transverse, with each degenerate set given once. Stability away from Γ wasn't calculated.", "The static permittivity is for a cell that keeps its shape, so it leaves out any part from a piezoelectric strain.", "The remaining notes are on the crystal's structure and ground state.", "Without a U, the gap in r²SCAN+rVV10 of a compound with moments on an open d shell can be several times too narrow.", "r²SCAN+rVV10 can choose the wrong magnetic order, or give one to a crystal that really has none."], "caution": "Some of these results are doubtful; see the notes after them.", "structure": {"cell": {"a": 4.164, "b": 12.519, "c": 5.9}, "sites": [["Mg", "4d", 0, 0.3338, 0], ["Mn", "2a", 0, 0, -0.0005], ["Se", "2b", 0, 0.5, 0.2555], ["Se", "4d", 0, 0.1653, 0.2475]], "relaxed_in": "r²SCAN+rVV10", "starting_structure": "a calculated one from the Alexandria database"}, "values": {"static_permittivity": 6.95, "electronic_permittivity": 4.58, "ionic_permittivity": 2.37, "refractive_index": 2.14, "principal_refractive_indices": [2.135, 2.138, 2.147], "birefringence": 0.012, "reflectance_below_the_gap": 0.132, "electronic_polarisability_Å3_per_formula_unit": 20.0, "static_permittivity_tensor": [[6.97, 0, 0], [0, 6.96, 0], [0, 0, 6.93]], "electronic_permittivity_tensor": [[4.61, 0, 0], [0, 4.57, 0], [0, 0, 4.56]], "born_charges_e": [{"site": "Mg", "mean": 1.93, "tensor": [[1.87, 0, 0], [0, 1.93, -0.12], [0, 0.12, 1.99]]}, {"site": "Mn", "mean": 1.81, "tensor": [[1.94, 0, 0], [0, 1.8, 0], [0, 0, 1.68]]}, {"site": "Se1", "mean": -1.89, "tensor": [[-2.12, 0, 0], [0, -1.69, 0], [0, 0, -1.86]]}, {"site": "Se2", "mean": -1.89, "tensor": [[-1.78, 0, 0], [0, -1.98, -0.11], [0, -0.08, -1.9]]}], "infrared_active_frequencies_cm-1": [65, 103, 106, 159, 161, 215, 216, 217, 275, 276, 277, 283, 294], "permittivity_that_each_adds": [0.0, 0.0, 0.0, 0.0, 0.0, 0.23, 0.26, 0.26, 0.55, 0.0, 0.53, 0.53, 0.02], "other_optical_frequencies_cm-1": [72, 274], "highest_polar_longitudinal_frequency_cm-1": 335}, "ground_state": {"method": "r²SCAN+rVV10", "program": "dft", "energy_above_hull_meV_per_atom": 32, "magnetic_order": "antiferromagnetic"}, "notes_on_the_results": {"notes": ["Those differ slightly, which adds to the error of any difference between the runs, and can by itself fail a check.", "Perturbation theory here doesn't take r²SCAN with spin, so the electronic permittivity is HSE06's, on the same structure. The field's k-mesh was a little too coarse. So HSE06's response is corrected by half of the change that PBEsol+U shows from that mesh to a converged one, since HSE06's electronic permittivity changed by about that share in our tests. Uncorrected, the mean electronic permittivity is 4.50.", "Of the 2.37 that the ions add to the mean permittivity, 0.55 comes from the vibration at 275 cm⁻¹ (kinetic energy 78% Mg and 22% Se), 0.53 from that at 283 cm⁻¹ (83% Mg and 16% Se) and 0.53 from that at 277 cm⁻¹ (76% Mg and 24% Se). The lowest vibration that adds 0.1 or more is at 215 cm⁻¹ (61% Mn and 39% Se), and adds 0.23. The polar vibrations' mean frequency, weighted by what each adds and taken over inverse squares, is 253 cm⁻¹.", "The lowest optical vibration's kinetic energy is 63% Se and 28% Mn, and the highest one's 92% Mg.", "For comparison, the crystal was relaxed again and calculated wholly in PBEsol, with a U of 3.9 eV on Mn, without dispersion forces. Its volume there is 1.4% larger. Its gap on the k-mesh is then 2.32 eV. That gives a mean electronic permittivity of 5.10 and a static one of 7.55, with the lowest vibration at 62 cm⁻¹. That relaxation, and any run in PBEsol with phonons or Berry phases, count in this record's times, but not in its values."]}, "run_times": {"this_property": ["r²SCAN+rVV10 finite-difference Γ-point phonons with their ground state (12 atoms, 50 k-points, spin-polarised): 5.1 min on 16 vCPUs (Intel Xeon).", "r²SCAN+rVV10 single point with Berry-phase polarisation, 19 runs (12 atoms, 100 k-points, spin-polarised): 18 to 47 s each on 16 vCPUs, summing to 10 min.", "HSE06 single point (12 atoms, 15 k-points, spin-polarised): 22 s on 16 vCPUs (Intel Xeon).", "HSE06 DFPT permittivity and Born charges with their ground state (12 atoms, 15 k-points, spin-polarised): 44 min on 32 vCPUs (AMD EPYC).", "PBEsol+U single point (12 atoms, 36 k-points, spin-polarised): 17 s on 4 vCPUs (AMD EPYC).", "PBEsol+U single point, 2 runs (12 atoms, spin-polarised): 9 s (135 k-points) and 15 s (147 k-points) on 16 vCPUs.", "PBEsol+U single point with band energies, 6 runs (12 atoms, spin-polarised): from 15 s (135 k-points, bands at 15 k-points) to 30 s (147 k-points, bands at 87 k-points) on 16 vCPUs, summing to 2.2 min.", "PBEsol+U DFPT permittivity and Born charges with their ground state (12 atoms, 15 k-points, spin-polarised): 71 s on 16 vCPUs (Intel Xeon).", "PBEsol+U DFPT permittivity and Born charges with their ground state (12 atoms, 50 k-points, further k-points of its own for the field's response, spin-polarised): 59 s on 16 vCPUs (Intel Xeon).", "PBEsol+U relaxation (12 atoms, 36 k-points, spin-polarised, 4 steps): 10 s on 16 vCPUs (AMD EPYC).", "PBEsol+U DFPT Γ-point phonons, permittivity and Born charges with their ground state (12 atoms, 50 k-points, further k-points of its own for the field's response, spin-polarised): 63 s on 16 vCPUs (AMD EPYC).", "Together these used 29 vCPU-hours."]}}